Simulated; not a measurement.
{"formula": "NaBa2IO6", "space_group": "Fm-3m", "property": "Bader charges", "method": {"name": "r²SCAN, with Bader's analysis of the density", "program": "our DFT code", "known_error": "In our tests on over 100 crystals, our DFT code's and VASP's mean charges of an element differed by 0.01 e in the median, and by about 0.3 e at most, in perchlorates, where our DFT code's match a calculation with all the electrons."}, "notes": ["A Bader charge is not an oxidation state: in a salt it's usually smaller, and in an alloy it also counts how the atoms share the space.", "Our own script averages the atoms' charges, and gives any maximum of the density on a bond between two like atoms of a non-metal or metalloid to those atoms.", "The values leave out spin–orbit coupling.", "The remaining notes are on the crystal's structure and ground state.", "The gap in r²SCAN is typically 20 to 30% too narrow, by our tests."], "structure": {"cell": {"a": 8.344}, "sites": [["Na", "4a", 0, 0, 0], ["Ba", "8c", 0.25, 0.25, 0.25], ["I", "4b", 0.5, 0.5, 0.5], ["O", "24e", 0.2744, 0, 0]], "relaxed_in": "r²SCAN", "starting_structure": "a calculated one from the Materials Project"}, "values": {"mean_charges_e": {"Na": 0.88, "Ba": 1.62, "I": 3.62, "O": -1.29}, "mean_basin_volumes_Å3": {"Na": 7.3, "Ba": 22.9, "I": 8.1, "O": 14.0}}, "ground_state": {"method": "r²SCAN", "program": "our DFT code", "energy_above_hull_meV_per_atom": 0, "magnetic_order": "none"}, "run_times": {"this_property": ["Our DFT code, r²SCAN single point with Bader charges (10 atoms, 7×7×7 k-mesh): 9 s on 4 vCPUs (AMD EPYC)."]}}